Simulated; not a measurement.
{"formula": "YMn2Pd8", "space_group": "C2/m", "property": "magnetocrystalline anisotropy and orbital moments", "method": {"name": "r²SCAN with spin–orbit coupling, in the projected form, by second variation, summed by tetrahedra", "program": "dft", "known_error": "On 20 ferromagnetic metals in our tests, given their measured structures and orders, it had the measured easy direction for 16 and the anisotropy constant within a factor of two for 10, but another order can reverse its sign. r²SCAN has no unique form for spins that can tilt. On 60 random magnets with small cells, in the DFT code but with smearing, older PAW data and coarser k-meshes, the spin–orbit part in its multicollinear form, which we trust less, differed from the projected form's by a median of 21%, and had the other sign for 6. In the projected form, second variation came within 10% of self-consistent runs for 56 of the 58 of those that had both."}, "notes": ["In the calculated order, spins are opposed in all of the Mn–Mn pairs at 2.97 Å and in none at 4.04 Å. The real crystal's pattern can be another.", "The anisotropy is for 0 K, and includes the dipolar energy. We haven't tested the orbital moments against measurements.", "An element's sites are numbered as they come in the structure.", "The remaining notes are on the crystal's structure and ground state.", "r²SCAN can give a metal moments that are too large, or that the real one lacks, and can choose the wrong order."], "structure": {"cell": {"a": 14.207, "b": 4.044, "c": 6.302, "beta": 106.23}, "sites": [["Y", "2a", 0, 0, 0], ["Mn", "4i", 0.2744, 0, 0.3509], ["Pd", "4i", 0.0987, 0, 0.4695], ["Pd", "4i", 0.1842, 0, 0.9187], ["Pd", "4i", 0.3553, 0, 0.7982], ["Pd", "4i", 0.4543, 0, 0.2797]], "relaxed_in": "r²SCAN", "starting_structure": "a calculated one from the Alexandria database"}, "values": {"anisotropy_constant_MJ_per_m3": 0.12, "anisotropy_energy_meV_per_magnetic_atom": 0.066, "easy_axis": "b", "hard_axis": "[0.61 0 1]", "direction_is_clear_of_the_k_point_error": true, "orbital_moments_μB": {"spins along b": {"Mn": 0.016, "Pd1": 0.005, "Pd4": -0.001}, "spins along [1 0 −4]": {"Mn": 0.015, "Pd1": 0.0, "Pd4": 0.005}}}, "ground_state": {"method": "r²SCAN", "program": "dft", "energy_above_hull_meV_per_atom": 48, "magnetic_order": "antiferromagnetic"}, "notes_on_the_results": {"notes": ["Spin–orbit coupling is added to the collinear state by second variation. In r²SCAN the spin moments within atomic spheres are Mn ±4.17, Pd3 ±0.04 μB.", "The easiest direction is b. Spins along [1 0 −4] cost 0.066 meV per magnetic atom more, and along [0.61 0 1], the hardest, 0.182. The barrier between the first two is K = 0.121 MJ/m³, to within about 0.038 from the k-points and how they are summed.", "In meV per magnetic atom, the energy along [1 0 −4] less that along b is made of +0.015 from spin–orbit coupling in second variation with smearing, +0.006 from removing the smearing and +0.045 from the dipolar fields between the atoms (without a sample's shape). Half the change in each element's spin–orbit energy is Y +0.000, Mn +0.018, Pd +0.004. That splits what two elements cause together equally between them, and would add up to the first part if second order were exact. Here the shares add up to +0.022, which is far from it, so they are at best a rough guide to which element causes the anisotropy.", "Orbital moments are means over a site's atoms, projected on orthogonalised (Löwdin) atomic orbitals, in second variation, and positive where parallel to the atom's spin.", "The dipolar part is summed over the spin density of the run without spin–orbit coupling. It leaves out each atom's field on itself, taking an atom to be all the points that lie nearest to it.", "In its projected form, r²SCAN sees the spin density only along the direction that is being tested, so a tilt of the spins away from that direction has no exchange field.", "The finest k-mesh has 6,075 points. The directions' energies are summed on it by tetrahedra, which have no smearing but converge more slowly with the k-mesh. The density, the spin and orbital moments and the elements' shares have a Gaussian smearing of 0.1 eV. The PAW data and the cutoff, of 528 eV, are the defaults of the DFT code."]}, "run_times": {"this_property": ["r²SCAN single point (11 atoms, 225 k-points, spin-polarised): 47 s on 8 vCPUs (Intel Xeon).", "NumPy and SciPy, dipolar sum over the spin density: 6 s on 8 vCPUs (Intel Xeon).", "r²SCAN single point with force-theorem magnetic anisotropy, continued from the converged state, 2 runs (11 atoms, 225 k-points, spin-polarised): 8.6 min (1,800-point k-mesh for the non-self-consistent bands) and 23 min (6,075-point k-mesh for the non-self-consistent bands) on 8 vCPUs (Intel Xeon).", "Together these used 4.3 vCPU-hours."]}}